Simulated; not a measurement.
{"formula": "CdPo", "space_group": "F-43m", "property": "Bader charges", "method": {"name": "r²SCAN+rVV10, with Bader's analysis of the density", "program": "our DFT code", "known_error": "In our tests on over 100 crystals, our DFT code's and VASP's mean charges of an element differed by 0.01 e in the median, and by about 0.3 e at most, in perchlorates, where our DFT code's match a calculation with all the electrons."}, "notes": ["A Bader charge is not an oxidation state: in a salt it's usually smaller, and in an alloy it also counts how the atoms share the space.", "Our own script averages the atoms' charges, and gives any maximum of the density on a bond between two like atoms of a non-metal or metalloid to those atoms.", "Electrons between the atoms, as in an electride, count as an atom's unless the density has a maximum there.", "The values leave out spin–orbit coupling.", "The remaining notes are on the crystal's structure and ground state.", "Nearly all the compounds of Po from which the hull is built are copies of like elements' compounds, so a missing competing phase is likelier than usual."], "caution": "The crystal's structure or ground state is in some doubt; see the notes after the results.", "values": {"mean_charges_e": {"Cd": 0.49, "Po": -0.49}, "mean_basin_volumes_Å3": {"Cd": 26.8, "Po": 48.6}}, "structure": {"cell": {"a": 6.706}, "sites": [["Cd", "4a", 0, 0, 0], ["Po", "4c", 0.25, 0.25, 0.25]], "relaxed_in": "r²SCAN+rVV10", "starting_structure": "a measured one from the Crystallography Open Database"}, "ground_state": {"method": "r²SCAN+rVV10", "program": "our DFT code", "energy_above_hull_meV_per_atom": 0, "magnetic_order": "none"}, "notes_on_the_results": {"notes": ["The remaining notes are on the crystal's structure and ground state.", "The ground state's bands, in r²SCAN+rVV10, touch or overlap only slightly, and that functional can close a real gap."]}, "run_times": {"this_property": ["Our DFT code, r²SCAN+rVV10 single point with Bader charges (2 atoms, 14×14×14 k-mesh): 10 s on 4 vCPUs (AMD EPYC)."]}}